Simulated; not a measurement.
{"formula": "Sr2Zn15In2", "space_group": "R-3m", "property": "relaxed structure and formation energy", "method": {"name": "r²SCAN", "program": "dft", "known_error": "On alloys and other crystals with few anions or none in our tests, it missed measured formation enthalpies by 0.05 eV per atom and volumes by 1.5% on average. Its competing phases and elements may have used any of our builds. Put on one zero, their energies agreed within 0.13 meV per atom in nine of ten, but about one magnetic run in fifty ended in another state."}, "notes": ["A learned potential took the relaxation's first steps, and DFT finished it. No distortion of lower symmetry was looked for, except any that an order of spins or orbitals brings, so the crystal may be unstable against one.", "The hull is built from a list of measured and predicted phases of these elements, in the same method. Most of those were relaxed by a learned potential and then loosely by DFT, which in a few left the potential's cell as it was.", "The states at the Fermi level are averaged over about 0.1 eV.", "A label such as Zn1 counts that element's sites, in the structure's order.", "The formation energy is relative to fcc Sr (ferromagnetic in r²SCAN, unlike the real metal; the moments lower that metal by about 8 meV per Sr atom), hcp Zn and tetragonal In.", "Our list of phases has no other structure of this formula, so none was compared."], "structure": {"cell": {"a": 9.267, "c": 13.363}, "sites": [["Sr", "6c", 0, 0, 0.3429], ["Zn", "9d", 0.5, 0, 0.5], ["Zn", "18f", 0.3003, 0, 0], ["Zn", "18h", 0.1613, 0.8387, 0.4902], ["In", "6c", 0, 0, 0.1046]], "relaxed_in": "r²SCAN", "before_relaxation": {"source": "a guess, made by putting other elements into a known structure and scaling its cell", "space_group": "R-3m", "cell": {"a": 9.327, "c": 13.61}, "sites": [["Sr", "6c", 0, 0, 0.3385], ["Zn", "9d", 0.5, 0, 0.5], ["Zn", "18f", 0.2952, 0, 0], ["Zn", "18h", 0.1631, 0.8369, 0.4885], ["In", "6c", 0, 0, 0.0981]]}}, "values": {"formation_energy_eV_per_atom": -0.184, "energy_above_hull_meV_per_atom": 86, "cohesive_energy_eV_per_atom": 1.79, "band_gap_eV": 0.0, "states_at_fermi_level_per_eV_per_atom": 0.22, "unenhanced_sommerfeld_coefficient_mJ_per_K2_per_mol_of_atoms": 0.51, "density_g_per_cm3": 6.95, "volume_Å3_per_atom": 17.44, "magnetic_order": "none", "dimensions_of_bonding": 3, "is_polar": false, "nearest_neighbours_Å": {"Zn–Zn": 2.6, "In–In": 2.8, "Sr–In": 3.18}, "neighbours": {"Sr": "1 In at 3.18 Å and 18 Zn at 3.25 to 3.56 Å", "Zn1": "8 Zn (4 at 2.64 and 4 at 2.72 Å), 2 In at 2.80 Å and 2 Sr at 3.56 Å [icosahedron]", "Zn2": "8 Zn at 2.64 to 2.80 Å, 2 In at 3.11 Å and 2 Sr at 3.26 Å", "Zn3": "8 Zn at 2.60 to 2.80 Å, 1 In at 2.92 Å and 3 Sr (1 at 3.25, 1 at 3.42 and 1 at 3.54 Å) [distorted icosahedron]", "In": "1 In at 2.80 Å, 12 Zn (3 at 2.80, 3 at 2.92 and 6 at 3.11 Å) and 1 Sr at 3.18 Å"}, "lowest_mixture_of_other_formulas": [{"formula": "Sr4Zn51", "space_group": "R-3", "share_of_atoms": 0.834, "formation_energy_eV_per_atom": -0.219, "structure_is_from": "the Materials Project"}, {"formula": "SrIn2", "space_group": "P6_3/mmc", "share_of_atoms": 0.086, "formation_energy_eV_per_atom": -0.621, "structure_is_from": "the Materials Project"}, {"formula": "SrZnIn3", "space_group": "I4mm", "share_of_atoms": 0.08, "formation_energy_eV_per_atom": -0.421, "structure_is_from": "the Materials Project"}], "energy_above_that_mixture_meV_per_atom": 86}, "notes_on_the_results": {"notes": ["No lower state came from starting with parallel spins.", "Its electrons could fill whole bands, but these overlap the next by at least 0.90 eV."]}, "run_times": {"relaxation_and_ground_state": ["The learned potential PET-MAD, first guess at the structure, which DFT may not use (19 atoms): 13 s on 4 vCPUs (AMD EPYC).", "r²SCAN single point, 2 runs (19 atoms): 26 s (32 k-points, spin-polarised) and 27 s (108 k-points, light settings) on 4 vCPUs (Intel Xeon).", "r²SCAN single point, 3 runs (19 atoms): from 13 s (108 k-points, spin-polarised, light settings) to 22 s (7×7×7 k-mesh) on 16 vCPUs (Intel Xeon), summing to 49 s.", "r²SCAN relaxation, 2 runs (19 atoms): 18 s (112 k-points, 5 steps) and 32 s (7×7×7 k-mesh, 4 steps) on 16 vCPUs (Intel Xeon).", "r²SCAN single point with band energies (19 atoms, 175 k-points, bands at 92 k-points): 30 s on 16 vCPUs (Intel Xeon).", "Together these used 39 vCPU-minutes."]}}